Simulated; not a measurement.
{"formula": "Ba2SrAs", "space_group": "R3m", "property": "magnetic moments under pressure", "method": {"name": "r²SCAN+rVV10, from cells of slightly less and more volume with the shape and atoms relaxed, at 0 K", "program": "dft", "known_error": "In our tests of r²SCAN on three strongly magnetic metals, the net moment's fall with pressure was within 12% of the measured one in two of them, but three times too small in YFe₂, and in 29 crystals whose d ln m/d ln V was 1 or more, another meta-GGA found no magnetic order in half, and typically differed by a factor of two in the rest."}, "caution": "The crystal's structure or ground state is in some doubt; see the notes after the results.", "structure": {"cell": {"a": 4.648, "c": 34.087}, "sites": [["Ba", "3a", 0, 0, 0], ["Ba", "3a", 0, 0, 0.2299], ["Sr", "3a", 0, 0, 0.4498], ["As", "3a", 0, 0, 0.6147]], "relaxed_in": "r²SCAN+rVV10", "starting_structure": "a calculated one from the Alexandria database"}, "values": {"log_moment_slope_with_log_volume": -0.43, "hydrostatic_bulk_modulus_GPa": 12.9}, "ground_state": {"method": "r²SCAN+rVV10", "program": "dft", "energy_above_hull_meV_per_atom": 82, "magnetic_order": "ferromagnetic"}, "notes_on_the_results": {"notes": ["With 2% less and more volume (steps of 0.02 in ln V), and the shape and atoms relaxed, in the same magnetic order, the pressure changes by +0.27 and −0.25 GPa, which is a bulk modulus of 12.9 GPa. Each 1% of volume changes a by 0.29% and c by 0.42%.", "The integral of the spin density's size, which is 0.37 μB per atom, changes by +0.83% when squeezed and by −0.90% when stretched, so d ln m/d ln V is −0.43. The net moment changes by +0.008 and −0.009 μB per formula unit.", "The remaining notes are on the crystal's structure and ground state.", "DFT often gives a metal weak moments that the real one lacks, so this one's may not be real."]}, "run_times": {"this_property": ["r²SCAN+rVV10 relaxation in a fixed cell, 5 runs (4 atoms, 1,058 k-points, spin-polarised): from 33 s (1 step) to 90 s (3 steps) on 16 vCPUs (Intel Xeon), summing to 5.1 min."]}}